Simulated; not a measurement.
{"formula": "GaSiAsSe", "space_group": "P3m1", "property": "refractive index and optical absorption", "method": {"name": "r²SCAN+rVV10 by independent particles, moved to HSE06's gap, without excitons, local fields, phonons or spin–orbit coupling", "program": "dft", "known_error": "In our tests on 54 crystals with direct gaps over 1.2 eV, it missed the refractive index measured below the gap by 3% on average, while Abbe numbers were about a quarter too high, and absorption near the edge was often only half the measured."}, "notes": ["Local fields would lower the index and the absorption most for light polarised perpendicular to its layers. In our tests on four layered semiconductors, that index less the one within the layers was 0.2 to 0.6 too high, so a large birefringence may be half the real one, and a small one many times too small or of the wrong sign.", "The onsets share the error of HSE06's gap. In our tests on 150 semiconductors to which it gave 1 to 4 eV, HSE06 missed the measured gap by 0.3 eV on average, and was up to about 1 eV too narrow in ionic ones."], "caution": "Some of these results are doubtful; see the notes after them.", "structure": {"cell": {"a": 3.72, "c": 7.941}, "sites": [["Ga", "1a", 0, 0, 0], ["Si", "1a", 0, 0, 0.2999], ["As", "1b", "1/3", "2/3", 0.4336], ["Se", "1c", "2/3", "1/3", 0.8538]], "relaxed_in": "r²SCAN+rVV10", "starting_structure": "a calculated one from the Alexandria database"}, "values": {"refractive_index_at_long_wavelengths": 2.91, "electronic_permittivity": 8.44, "refractive_index_at_589_nm": 3.23, "refractive_index_at_589_nm_by_polarisation": {"across c": 3.27, "along c": 3.13}, "birefringence_at_long_wavelengths": 0.184, "birefringence_at_589_nm": 0.144, "abbe_number": null, "onset_of_direct_absorption_at_1_per_μm_eV": 2.4, "onset_above_band_gap_eV": 0.95, "onset_of_direct_absorption_at_10_per_μm_eV": 2.9, "direct_absorption_at_589_nm_per_μm": 0.63, "efficiency_of_an_ideal_solar_cell_0.5_μm_thick_by_direct_absorption_percent": 12.1}, "ground_state": {"method": "r²SCAN+rVV10", "program": "dft", "energy_above_hull_meV_per_atom": 39, "magnetic_order": "none"}, "notes_on_the_results": {"notes": ["Every transition is moved up by 0.37 eV, which makes the least direct gap 1.83 eV, as in HSE06. The band gap in HSE06 is 1.45 eV, and without phonons nothing is absorbed between the two.", "The transition across r²SCAN+rVV10's least direct gap, at A, is allowed: its Kane energy 2|p|²/m is 2.17 eV, as a mean over polarisations (0.00 across c and 6.5 along c).", "Direct absorption that is under 1 per μm, but can still matter in a thick piece, begins at the least direct gap of 1.83 eV.", "Some polarisation reaches 1 per μm at 1.90 eV, and at 2.58 eV all of them do, a spread of 0.69 eV. By axis, it is first reached at 2.58 eV across c and 1.90 eV along c.", "Up to 9 eV, the mean ε₂, smoothed, has a peak of 18 at 4.7 eV.", "Light of 589 nm lies above the direct gap, so the index there is the real part of a complex one, which we haven't tested and which can change fast with the wavelength. The mean index rises by 0.3644 from 656 to 486 nm, for an Abbe number of 6.1, which doesn't count, since the crystal absorbs at or near those wavelengths.", "Sunlight (AM1.5G) offers 30.8 mA/cm² above the band gap of 1.45 eV, of which a film 500 nm thick on a mirror, with no reflection at its front, absorbs 11.7 by direct transitions. With only the radiative loss of a perfect absorber with that gap, a film's efficiency would be 12.1%. With so indirect a gap a real film also absorbs with a phonon's help, as silicon does, and could be far more efficient.", "The remaining notes are on the crystal's structure and ground state.", "At its size, the gap in r²SCAN+rVV10 is typically 20 to 40% too narrow, by our tests, and can be under half the real one."]}, "run_times": {"this_property": ["HSE06 single point with band energies (4 atoms, 196 k-points, bands at 3 k-points): 19 s on 16 vCPUs (AMD EPYC).", "r²SCAN+rVV10 single point with independent-particle optics, 2 runs (4 atoms, 243 k-points): 13 s (1 k-point for the optics, 7 empty bands) and 88 s (19 empty bands) on 4 vCPUs (AMD EPYC).", "Together these used 12 vCPU-minutes."]}}